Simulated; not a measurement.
{"formula": "CsRhP2S7", "space_group": "C2", "property": "refractive index and optical absorption", "method": {"name": "r²SCAN+rVV10 by independent particles, moved to HSE06's gap, without excitons, local fields, phonons or spin–orbit coupling", "program": "dft", "known_error": "In our tests on 54 crystals with direct gaps over 1.2 eV, it missed the refractive index measured below the gap by 3% on average, while Abbe numbers were about a quarter too high, and absorption near the edge was often only half the measured."}, "notes": ["If this gap lies between the filled and the empty d levels of Rh, excitations within that shell can absorb light far below it.", "The onsets share the error of HSE06's gap. In our tests on 13 compounds of Ru, Rh or Os without moments, to which it gave under 2.3 eV, HSE06's gap was always wider than the measured one, by 0.35 eV on average.", "Coordinates of k are in the reciprocal axes of the conventional cell.", "The remaining notes are on the crystal's structure and ground state.", "The gap in r²SCAN+rVV10 is typically 20 to 30% too narrow, by our tests."], "values": {"refractive_index_at_long_wavelengths": 2.35, "electronic_permittivity": 5.52, "refractive_index_at_589_nm": 2.51, "refractive_index_at_589_nm_by_polarisation": {"at 3° from c": 2.3, "along b": 2.58, "nearly perpendicular to the bc plane": 2.65}, "birefringence_at_long_wavelengths": 0.26, "birefringence_at_589_nm": 0.346, "abbe_number": null, "onset_of_direct_absorption_at_1_per_μm_eV": 2.71, "onset_above_band_gap_eV": 0.14, "onset_of_direct_absorption_at_10_per_μm_eV": 3.37, "direct_absorption_at_589_nm_per_μm": 0, "efficiency_of_an_ideal_solar_cell_0.5_μm_thick_by_direct_absorption_percent": 8.0}, "structure": {"cell": {"a": 8.696, "b": 9.481, "c": 6.676, "beta": 96.83}, "sites": [["Cs", "2a", 0, 0, 0], ["Rh", "2b", 0, 0.5868, 0.5], ["P", "4c", 0.2013, 0.2435, 0.5741], ["S", "2b", 0, 0.1145, 0.5], ["S", "4c", 0.1458, 0.4209, 0.7137], ["S", "4c", 0.1629, 0.6145, 0.2368], ["S", "4c", 0.173, 0.76, 0.6631]], "relaxed_in": "r²SCAN+rVV10", "starting_structure": "a calculated one from the Open Quantum Materials Database"}, "ground_state": {"method": "r²SCAN+rVV10", "program": "dft", "energy_above_hull_meV_per_atom": 7, "magnetic_order": "none"}, "notes_on_the_results": {"notes": ["Every transition is moved up by 0.97 eV, which makes the least direct gap 2.71 eV, as in HSE06. The band gap in HSE06 is 2.57 eV, and without phonons nothing is absorbed between the two.", "The transition across r²SCAN+rVV10's least direct gap, at the zone-boundary point k = (0.5, 0.5, −0.5), is weak: its Kane energy 2|p|²/m is 0.03 eV, as a mean over polarisations. The first transition at that point whose mean Kane energy is 1 eV or more lies 1.61 eV higher.", "The polarisations' onsets lie close together: their spread, from where one reaches 1 per μm to where all do, is 0.03 eV.", "Up to 10 eV, the mean ε₂, smoothed by 0.1 eV, has peaks of 4.9 at 4.3 eV, 5.6 at 5.3 eV and 5.6 at 8.3 eV.", "The mean index rises by 0.1820 from 656 to 486 nm, for an Abbe number of 8.3, which doesn't count, since the crystal absorbs at or near those wavelengths.", "Sunlight (AM1.5G) offers 5.4 mA/cm² above the band gap of 2.57 eV, of which a film 500 nm thick on a mirror, with no reflection at its front, absorbs 3.9 by direct transitions. With only the radiative loss of a perfect absorber with that gap, a film's efficiency would be 8.0%."]}, "run_times": {"this_property": ["HSE06 single point with band energies (11 atoms, 42 k-points, bands at 6 k-points): 28 s on 16 vCPUs (Intel Xeon).", "r²SCAN+rVV10 single point with independent-particle optics (11 atoms, 75 k-points, 95 bands, k·p interpolation between the k-points): 73 s on 4 vCPUs (Intel Xeon).", "r²SCAN+rVV10 single point with independent-particle optics (11 atoms, 75 k-points, 1 k-point for the optics, 25 empty bands): 51 s on 4 vCPUs (Intel Xeon).", "Together these used 16 vCPU-minutes."]}}